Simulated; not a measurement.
{"formula": "K2Cu3ZnF12", "space_group": "R-3m", "property": "relaxed structure and formation energy", "method": {"name": "r²SCAN", "program": "dft", "known_error": "On oxides and halides in our tests, it missed measured formation enthalpies by 0.07 eV per atom and volumes by 1% on average. Its competing phases and elements may have used any of our builds. Put on one zero, their energies agreed within 0.13 meV per atom in nine of ten, but about one magnetic run in fifty ended in another state."}, "notes": ["A learned potential took the relaxation's first steps, and DFT finished it. No distortion of lower symmetry was looked for, except any that an order of spins or orbitals brings, so the crystal may be unstable against one.", "The hull is built from a list of measured and predicted phases of these elements, in the same method. Most of those were relaxed by a learned potential and then loosely by DFT, which in a few left the potential's cell as it was.", "In our tests the cohesive energies of 22 transition metals missed by 0.4 eV per atom on average, and a compound carries its elements' errors in proportion.", "The states at the Fermi level are averaged over about 0.1 eV.", "A label such as F1 counts that element's sites, in the structure's order.", "The formation energy is relative to bcc K, fcc Cu, hcp Zn and F₂ molecules.", "Our list of phases has no other structure of this formula, so none was compared.", "Without a U, r²SCAN can turn an insulating oxide or halide with moments into a metal.", "r²SCAN can give a metal moments that are too large, or that the real one lacks, and can choose the wrong order."], "caution": "Some of these results are doubtful; see the notes after them.", "values": {"formation_energy_eV_per_atom": -2.21, "energy_above_hull_meV_per_atom": 5, "cohesive_energy_eV_per_atom": 3.62, "band_gap_eV": 0.0, "states_at_fermi_level_per_eV_per_atom": 0.24, "unenhanced_sommerfeld_coefficient_mJ_per_K2_per_mol_of_atoms": 0.56, "density_g_per_cm3": 3.62, "volume_Å3_per_atom": 14.31, "magnetic_order": "ferrimagnetic", "kind_of_order_is_decided_in_this_method": false, "net_moment_μB_per_formula_unit": 1.52, "dimensions_of_bonding": 3, "is_polar": false, "nearest_neighbours_Å": {"Cu–F": 1.88, "Zn–F": 2.01, "K–F": 2.9}, "neighbours": {"K": "6 F (3 at 2.90 and 3 at 3.21 Å) [3 more F at 3.48 Å]", "Cu": "6 F (2 at 1.88 and 4 at 1.92 Å) [CuF₆ octahedron, angles 86 to 94°]", "Zn": "6 F at 2.01 Å [ZnF₆ octahedron, angles 84 to 96°]", "F1": "2 Cu at 1.92 Å (139° apart) and 1 K at 3.21 Å", "F2": "1 Cu at 1.88 Å, 1 Zn at 2.01 Å (Cu–F–Zn 131°) and 1 K at 2.90 Å"}, "shortest_distances_of_other_pairs_Å": {"Cu–Zn": 3.54, "Cu–Cu": 3.6}, "lowest_mixture_of_other_formulas": [{"formula": "K3Cu5F15", "space_group": "P4/mbm", "share_of_atoms": 0.426, "formation_energy_eV_per_atom": -2.174, "structure_is_by_analogy": true}, {"formula": "KCuF4", "space_group": "Cmcm", "share_of_atoms": 0.333, "formation_energy_eV_per_atom": -2.201, "structure_is_from": "our own calculations"}, {"formula": "ZnF2", "space_group": "P4_2/mnm", "share_of_atoms": 0.167, "formation_energy_eV_per_atom": -2.591, "structure_is_from": "the Materials Project"}, {"formula": "CuF3", "space_group": "R-3c", "share_of_atoms": 0.074, "formation_energy_eV_per_atom": -1.662, "structure_is_from": "our own calculations"}], "energy_above_that_mixture_meV_per_atom": 5}, "structure": {"cell": {"a": 7.204, "c": 17.191}, "sites": [["K", "6c", 0, 0, 0.3662], ["Cu", "9d", 0.5, 0, 0.5], ["Zn", "3a", 0, 0, 0], ["F", "18h", 0.1296, 0.8704, 0.1868], ["F", "18h", 0.1386, 0.8614, 0.9407]], "relaxed_in": "r²SCAN", "before_relaxation": {"source": "a calculated one from the Alexandria database", "space_group": "R-3m", "cell": {"a": 7.286, "c": 17.526}, "sites": [["K", "6c", 0, 0, 0.3715], ["Cu", "9d", 0.5, 0, 0.5], ["Zn", "3a", 0, 0, 0], ["F", "18h", 0.1328, 0.8672, 0.1878], ["F", "18h", 0.1394, 0.8606, 0.9411]]}}, "notes_on_the_results": {"notes": ["Through its 6 F, Cu shares corners with 4 Cu (Cu–F–Cu 139°) and 2 Zn. Through its 6 F, Zn shares corners with 6 Cu. That count leaves out K.", "The magnetic order is undecided, since the lowest states are too close to rank with confidence.", "In its magnetic order, a distortion strains the crystal by up to 1.1% and shifts atoms by up to 0.05 Å, which is averaged out in the structure that is given. Before that averaging, 2/3 of Cu has 6 F (2 at 1.88, 2 at 1.90 and 2 at 1.95 Å) and 1/3 has 6 F (2 at 1.87 and 4 at 1.93 Å).", "Its Fermi level lies about 0.4 eV above a gap of about 0.4 eV, with 1 electron between them for every 18 atoms."]}, "run_times": {"relaxation_and_ground_state": ["The learned potential PET-MAD, first guess at the structure, which DFT may not use (18 atoms): 9 s on 4 vCPUs (AMD EPYC).", "r²SCAN single point, 4 runs (18 atoms): from 14 s (50 k-points, spin-polarised) to 17 s (128 k-points, spin-polarised, light settings) on 4 vCPUs (Intel Xeon), summing to 64 s.", "r²SCAN single point, 11 runs (spin-polarised): from 10 s (36 atoms, 64 k-points, light settings) to 76 s (36 atoms, 242 k-points) on 16 vCPUs, summing to 4.6 min.", "r²SCAN relaxation, 3 runs (spin-polarised): from 22 s (18 atoms, 175 k-points, 5 steps) to 54 s (36 atoms, 108 k-points, 6 steps) on 16 vCPUs (Intel Xeon), summing to 1.9 min.", "r²SCAN single point with band energies, 3 runs (18 atoms, 484 k-points, spin-polarised): from 42 s (bands at 29 k-points) to 2.0 min (bands at 258 k-points) on 16 vCPUs (Intel Xeon), summing to 3.8 min.", "Together these used 2.8 vCPU-hours."]}}